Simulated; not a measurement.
{"what": "The passage of one Pd atom through monolayer 1H-MoSe₂ with a vacancy of one Mo and all its six Se neighbours.", "series": ["Metals through monolayer 1H-MoSe₂ with a vacancy of one Mo and all its six Se neighbours (the metal changes)", "Pd through openings in monolayer 1H-MoSe₂ (the opening changes)"], "method": "Plane-wave PAW DFT in our DFT code, with a smooth cutoff about 450 eV, Gaussian smearing of 0.01 eV, a dipole correction and a search for lower electronic states at each minimum and top. Structures, and every value that names no other method, are from r²SCAN+rVV10 on Γ alone, at its own lattice constant. The values of HSE06+rVV10, rev-vdW-DF2, RPBE are single points at those structures, and not their own minima or saddles. HSE06's rVV10 has our DFT code's own fitted damping. RPBE has no dispersion. Each value under energies includes the change that r²SCAN+rVV10 gave on a Γ-centred 3×3 k-mesh. The periodic cell is neutral, with one guest, and the sheet free-standing, with no substrate, metal film or field. Energies are static, with no zero-point or thermal terms, and with collinear spin and no spin–orbit coupling.", "search": "The learned potential PET-MAD-S 1.6 proposed the structures: it dropped the atom on up to ten spots of each face (or of one, where they're alike) and put it at 16 random places in the sheet, all within 3.9 Å of the defect's middle. The minima and tops given here were then relaxed in r²SCAN+rVV10, with every atom free and the cell fixed, the tops by a climbing elastic band. The atom was also dropped into the widest channel in r²SCAN+rVV10 itself. The path is the lowest over all those hops, which may be joined through copies by symmetry. Hops that looked far lower than the highest weren't climbed. No path was tried on which the atom stays behind in place of one of the sheet's, so a lower route may exist.", "lab_check": "The barriers are unchecked, as we found no measured one for a metal's passage through a known opening. Against related measurements, mostly on supported sheets or bulk crystals, r²SCAN+rVV10 missed two of our marks. Taking a top under the free atom's energy plus 0.3 eV as passable, it gave 4 of 5 reported outcomes (3 of them inferred with DFT's help), but not the only one that was blocked, Au at bilayer silica. For K on graphene it gave a binding 46% (0.46 eV) stronger, and a height just over 7% lower, than those on graphite, against marks of 25% and 7%. It met our marks on 6 bond lengths in graphene's holes (1.2% off on average; 4 are EXAFS fits of N-doped carbon powders) and on adatoms' sites and magnetism (5 of 6 right, but not Co's site).", "known_errors": "The search can miss a lower path or minimum. A second one, with other random starts and twice the effort, moved 5 of 58 random cases' barriers by over 0.1 eV: one down by 0.4 eV (53%), and four up by 8 to 14%. Another learned potential led DFT to a barrier over 0.1 eV lower in 2 of 27 (by 4 to 5%), and to such a deeper minimum in 1 of 28 (by 7% of its binding). Cells about twice as large moved 10 barriers by 0.05 eV on average (1.5% of their mean, but 45% of the smallest), and their binding energies by up to 7%, though the cases that depend most on the k-mesh weren't among them. In 4 cases VASP, on the same structures, differed by up to 0.02 eV in the barrier (at most 8%) and up to 0.13 eV in the binding energy (29% of that one).", "definitions": "A minimum counts if the guest has pulled none of the sheet's atoms from its place and lies within 4.7 Å of the defect's axis, or else only where no other was found. A landing is the lowest such one that an atom dropped from that side relaxed into, which can lie within the sheet, or at which the proposed paths stopped at over 2.2 Å from the middle on that side, if the way from there has the same top. A barrier is the path's top over that landing, so it leaves out the energy to get away again afterwards. The binding energy is the free atom's and the empty sheet's, less that of the deepest minimum that counts, which needn't lie on the path. A height is over the sheet's middle plane, as that lies about the atom. The solid metal is fcc Pd.", "empty_sheet": {"cell": "Mo26Se48", "unstrained_lattice_constant_A": 3.304, "faces_are_alike": true, "widest_straight_channel_radius_to_the_nuclei_A": 3.23, "cell_moment_muB": {"r²SCAN+rVV10": 4.0, "HSE06+rVV10": 4.0, "rev-vdW-DF2": 0.01, "RPBE": 4.0}, "highest_filled_and_lowest_empty_level_from_the_upper_vacuum_eV": {"r²SCAN+rVV10": [-5.34, -5.01], "HSE06+rVV10": [-5.64, -4.82]}, "about": "This is the lowest form that was found from starts near the plain cut. One whose atoms have hopped to other sites could be lower.", "largest_move_as_the_opening_relaxed_A": 0.41}, "free_atom_moment_muB": {"r²SCAN+rVV10": 0.0, "HSE06+rVV10": 0.0, "rev-vdW-DF2": 0.0, "RPBE": 0.0}, "outcome": "In r²SCAN+rVV10 the opening holds the atom 2.3 eV more tightly than the perfect sheet does, not counting the sheet's own gain, so getting away costs more than passing. In its deepest minimum the guest has opened a bond of the sheet, and pushed one Se 2.1 Å from its site. That minimum still counts, as each atom keeps at least half of its bonds.", "energies": {"barrier_from_above_eV": {"r²SCAN+rVV10": 0.76, "HSE06+rVV10": 0.94, "rev-vdW-DF2": 0.65, "RPBE": 0.45}, "top_over_the_free_atom_eV": {"r²SCAN+rVV10": -4.67, "HSE06+rVV10": -3.67, "rev-vdW-DF2": -4.53, "RPBE": -3.74}, "deepest_minimum_over_the_solid_metal_eV": {"r²SCAN+rVV10": -0.99}, "top_over_the_solid_metal_eV": {"r²SCAN+rVV10": -0.23}, "deepest_minimum_over_an_adatom_on_the_perfect_sheet_eV": {"r²SCAN+rVV10": -2.94, "HSE06+rVV10": -2.54, "rev-vdW-DF2": -3.0, "RPBE": -2.81}, "top_over_an_adatom_on_the_perfect_sheet_eV": {"r²SCAN+rVV10": -2.18, "HSE06+rVV10": -1.59, "rev-vdW-DF2": -2.35, "RPBE": -2.35}}, "rates": {"about": "log₁₀ of the passages a second of an atom at the upper landing, by Arrhenius's law with an assumed, and not calculated, attempt frequency of 10¹³ per second. It leaves out getting away on the far side, and the atom's leaving by easier ways.", "at_100_C": {"r²SCAN+rVV10": 2.7, "HSE06+rVV10": 0.3, "rev-vdW-DF2": 4.2, "RPBE": 6.9, "spread_in_decades": 6.6}, "at_400_C": {"r²SCAN+rVV10": 7.3, "HSE06+rVV10": 6.0, "rev-vdW-DF2": 8.1, "RPBE": 9.6, "spread_in_decades": 3.7}}, "landing_from_above": {"height_A": 0.08, "nearest_neighbours_A": {"Se": [2.44], "Mo": [2.51, 2.51]}, "guest_hirshfeld_moment_muB": 0.0, "guest_bader_charge_e": -0.42, "sheet_bonds_opened": ["Mo–Se from 2.65 to 4.61 Å"], "largest_move_of_a_sheet_atom_A": 2.1, "cell_moment_muB": {"r²SCAN+rVV10": 0.0, "HSE06+rVV10": 0.0, "rev-vdW-DF2": 0.0, "RPBE": 0.0}, "highest_filled_and_lowest_empty_level_from_the_upper_vacuum_eV": {"r²SCAN+rVV10": [-5.37, -5.06], "HSE06+rVV10": [-5.65, -4.92]}}, "top_of_the_path": {"height_A": 0.09, "nearest_neighbours_A": {"Mo": [2.59, 2.64]}, "guest_hirshfeld_moment_muB": 0.12, "guest_bader_charge_e": -0.45, "sheet_bonds_opened": ["Mo–Se from 2.65 to 3.41 Å"], "largest_move_of_a_sheet_atom_A": 0.82, "cell_moment_muB": {"r²SCAN+rVV10": 0.0, "HSE06+rVV10": 0.0, "rev-vdW-DF2": 0.0, "RPBE": 0.0}, "highest_filled_and_lowest_empty_level_from_the_upper_vacuum_eV": {"r²SCAN+rVV10": [-5.39, -5.16], "HSE06+rVV10": [-5.66, -5.05]}, "energy_of_bending_the_sheet_alone_eV": 1.01}, "path": {"about": "From above to below, in r²SCAN+rVV10, without the finer mesh. Energies count from the landing from above, and the images' include the smearing's entropy.", "steps": [{"minimum_eV": 0.0, "height_A": 0.08, "nearest_neighbours_A": {"Se": [2.44], "Mo": [2.51, 2.51]}}, {"hop": "climbed", "top_eV": 0.73, "images_height_A": [0.08, 0.14, 0.09, 0.01, -0.15, -0.08], "images_eV": [0.0, 0.27, 0.73, 0.39, 0.23, 0.0], "images_cell_moment_muB": [0.0, 0.0, 0.0, 0.0, 0.0, 0.0]}, {"minimum_eV": 0.0, "height_A": -0.08, "nearest_neighbours_A": {"Se": [2.44], "Mo": [2.51, 2.51]}}], "crosses_this_far_from_the_axis_A": 0.1, "higher_paths_tops_eV": [0.77]}, "structures": {"about": "Cartesian positions in Å, from r²SCAN+rVV10, of the guest and of 24 of the sheet's atoms about its way.", "cell": [[14.866, 8.583, 0.0], [-14.866, 8.583, 0.0], [0.0, 0.0, 17.0]], "empty": ["Mo 3.23 -0.29 0.00", "Se 4.89 -0.98 1.68", "Se 4.89 -0.98 -1.68", "Se -2.96 1.71 1.56", "Se -2.96 1.71 -1.56", "Mo -1.33 2.95 0.00", "Se -1.60 4.72 1.68", "Se -1.60 4.72 -1.68", "Mo 1.36 2.97 0.00", "Se 2.98 1.72 1.58", "Se 2.98 1.72 -1.58", "Se 1.60 4.74 1.69", "Se 1.60 4.74 -1.69", "Mo -1.89 -2.66 0.00", "Se 0.00 -3.44 1.58", "Se 0.00 -3.44 -1.58", "Mo 1.86 -2.65 0.00", "Se 3.29 -3.75 1.69", "Se 3.29 -3.75 -1.68", "Se -3.30 -3.76 1.69", "Se -3.30 -3.76 -1.69", "Se -4.89 -0.98 1.68", "Se -4.89 -0.98 -1.68", "Mo -3.22 -0.32 0.00"], "landing_from_above": ["Pd -0.66 -0.38 0.07", "Mo 3.07 -0.57 0.11", "Se 4.86 -0.97 1.71", "Se 4.80 -0.97 -1.65", "Se -3.07 1.89 1.66", "Se -3.04 1.87 -1.63", "Mo -1.40 3.01 0.02", "Se -1.63 4.80 1.71", "Se -1.61 4.77 -1.69", "Mo 1.04 2.95 0.11", "Se 1.18 0.68 1.27", "Se 3.00 1.73 -1.10", "Se 1.59 4.69 1.71", "Se 1.56 4.64 -1.65", "Mo -1.55 -2.72 0.01", "Se 0.10 -3.60 1.66", "Se 0.10 -3.57 -1.63", "Mo 1.90 -2.72 0.02", "Se 3.34 -3.81 1.71", "Se 3.33 -3.78 -1.69", "Se -3.16 -3.72 1.65", "Se -3.15 -3.71 -1.65", "Se -4.80 -0.88 1.65", "Se -4.79 -0.87 -1.65", "Mo -3.13 0.02 0.01"], "top_of_the_path": ["Pd -0.42 -0.28 0.10", "Mo 3.06 -0.39 -0.01", "Se 4.81 -0.95 1.65", "Se 4.82 -0.97 -1.69", "Se -3.04 1.84 1.64", "Se -3.04 1.83 -1.63", "Mo -1.39 2.86 0.00", "Se -1.61 4.70 1.66", "Se -1.62 4.70 -1.67", "Mo 1.25 2.84 -0.01", "Se 2.27 1.32 1.68", "Se 2.95 1.70 -1.54", "Se 1.60 4.65 1.64", "Se 1.59 4.68 -1.69", "Mo -1.53 -2.62 0.00", "Se 0.08 -3.54 1.65", "Se 0.08 -3.53 -1.64", "Mo 1.83 -2.60 0.00", "Se 3.27 -3.74 1.68", "Se 3.27 -3.74 -1.68", "Se -3.15 -3.69 1.63", "Se -3.16 -3.69 -1.62", "Se -4.77 -0.89 1.64", "Se -4.78 -0.89 -1.62", "Mo -3.04 -0.02 0.01"]}, "run_times": ["relaxation with r²SCAN+rVV10 in our DFT code (3 atoms): 7 s on 8 vCPUs (AMD EPYC).", "starting structures, relaxed by the learned potential PET-MAD-S 1.6 (74 atoms): 54 s on 4 vCPUs (AMD EPYC).", "r²SCAN+rVV10 relaxations in our DFT code, with searches for lower electronic states, 22 runs (74 to 75 atoms): 947 to 3,153 s each on 16 vCPUs (AMD EPYC).", "a search for resting places and paths, by the learned potential PET-MAD-S 1.6 (75 atoms): 166 s on 8 vCPUs (AMD EPYC).", "r²SCAN+rVV10 climbing elastic band in our DFT code, with a search for lower electronic states at its top, 3 runs (75 atoms): 1,384 to 6,186 s each on 16 vCPUs (AMD EPYC).", "single points in our DFT code, with searches for lower electronic states, by r²SCAN+rVV10, rev-vdW-DF2, RPBE, 4 runs (1 to 75 atoms): 143 to 2,071 s each on 16 vCPUs (AMD EPYC).", "HSE06+rVV10 single point in our DFT code, started from r²SCAN+rVV10's, with searches for lower electronic states, 3 runs (74 to 75 atoms): 133 to 263 s each on one H100.", "single points in our DFT code, with searches for lower electronic states, by r²SCAN+rVV10 (74 atoms): 8,081 s on 16 vCPUs (Intel Xeon).", "HSE06+rVV10 single point in our DFT code, started from r²SCAN+rVV10's, with searches for lower electronic states (1 atoms): 25 s on one H200.", "r²SCAN+rVV10 relaxation of the solid metal in our DFT code (1 atoms): 8 s on 8 vCPUs (AMD EPYC)."]}